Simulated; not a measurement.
{"formula": "RbCuVCl6", "space_group": "C2", "property": "electric field gradients and quadrupole couplings", "method": {"name": "r²SCAN+U+rVV10 (U = 1 eV on V)", "program": "dft", "known_error": "In our tests on 74 crystals, none a known magnet or with a U, 83 quadrupole couplings lay typically 10% from the measured ones, but small ones can be far off, and in four salts with nearly degenerate d orbitals Fe's Mössbauer splittings were mostly 1.6 to 3 times too large."}, "notes": ["The gradients are for atoms at rest. Vzz is the tensor's principal value of largest size. A coupling is the size of eQVzz/h, for the isotope's tabulated quadrupole moment Q (Stone, IAEA, INDC(NDS)-0833, 2021). A site's number counts its element's sites in the structure's order.", "The gradients are those of the magnetic state, whose order, uneven filling of the orbitals or slight distortion can give a site a gradient or an asymmetry that the structure's symmetry forbids. Where it makes a site's atoms differ, the largest is given. An NQR line leaves out the hyperfine field of that order, which would split it.", "The remaining notes are on the crystal's structure and ground state.", "r²SCAN binds monovalent Cu in halides too weakly against divalent Cu and the metal, by 0.3 to 0.5 eV for each Cu atom in our tests against measurement. So it makes the real CuCl, CuBr and CuI unstable, and halides with less Cu too stable.", "r²SCAN+U+rVV10 can choose the wrong magnetic order, or give one to a crystal that really has none.", "With a U, an order of the d orbitals can distort a crystal far more than it really does."], "caution": "The crystal's structure or ground state is in some doubt; see the notes after the results.", "structure": {"cell": {"a": 6.554, "b": 10.41, "c": 7.192, "beta": 94.4}, "sites": [["Rb", "2a", 0, 0, 0], ["Cu", "2b", 0, 0.6966, 0.5], ["V", "2b", 0, 0.3517, 0.5], ["Cl", "4c", 0.1237, 0.5338, 0.6917], ["Cl", "4c", 0.1645, 0.2177, 0.717], ["Cl", "4c", 0.1909, 0.8479, 0.667]], "relaxed_in": "r²SCAN+U+rVV10 (U = 1 eV on V)", "starting_structure": "a calculated one from the Alexandria database"}, "values": {"sites": {"Rb": {"Vzz_1e21_V_per_m2": -3.37, "asymmetry": 0.12, "isotope": "87Rb", "quadrupole_coupling_size_MHz": 10.9, "highest_NQR_line_MHz": 5.46}, "Cu": {"Vzz_1e21_V_per_m2": -14.4, "asymmetry": 0.01, "Vzz_axis": "at 84° to its shortest bond (to Cl)", "isotope": "63Cu", "quadrupole_coupling_size_MHz": 76.8, "highest_NQR_line_MHz": 38.4}, "V": {"Vzz_1e21_V_per_m2": -8.32, "asymmetry": 0.28, "isotope": "51V", "quadrupole_coupling_size_MHz": 10.5, "highest_NQR_line_MHz": 2.23}, "Cl1": {"Vzz_1e21_V_per_m2": -11.5, "asymmetry": 0.47, "isotope": "35Cl", "quadrupole_coupling_size_MHz": 22.8, "highest_NQR_line_MHz": 11.8}, "Cl2": {"Vzz_1e21_V_per_m2": 8.23, "asymmetry": 0.42, "isotope": "35Cl", "quadrupole_coupling_size_MHz": 16.3, "highest_NQR_line_MHz": 8.36}, "Cl3": {"Vzz_1e21_V_per_m2": -12.5, "asymmetry": 0.66, "isotope": "35Cl", "quadrupole_coupling_size_MHz": 24.6, "highest_NQR_line_MHz": 13.2}}}, "ground_state": {"method": "r²SCAN+U+rVV10", "program": "dft", "energy_above_hull_meV_per_atom": 39, "magnetic_order": "ferrimagnetic", "kind_of_order_is_decided_in_this_method": false}, "notes_on_the_results": {"notes": ["By Löwdin's projections, Cu's d orbitals hold 9.42 electrons, and dxy + dx²−y² − (dxz + dyz)/2 − dz² is −0.52, with z along the axis of Vzz. These counts move charge from anions to cations, so they compare only between sites with like neighbours, and to about 0.03 electron. A positive imbalance makes Vzz more positive, but uneven p orbitals, which aren't counted, often outweigh it.", "The remaining notes are on the crystal's structure and ground state.", "The crystal's relaxation began in space group P312 with 9 atoms in the primitive cell, and didn't keep that symmetry.", "The magnetic order is undecided, since the lowest states are too close to rank with confidence.", "The gap depends on the order: in r²SCAN+U+rVV10 and on the same k-points, another state, with opposed spins and no net moment, has a gap that is 0.06 eV wider.", "The electrons with a U may settle in several states, and this is the lowest that a search found in this cell.", "The crystal has moments on Cu, which has no U, and in our tests on such compounds the gap in r²SCAN+U+rVV10 was typically a third of HSE06's."]}, "run_times": {"this_property": ["r²SCAN+U+rVV10 single point with electric field gradients (9 atoms, 196 k-points, spin-polarised): 70 s on 16 vCPUs (Intel Xeon).", "r²SCAN+U+rVV10 single point (9 atoms, 196 k-points, spin-polarised): 66 s on 16 vCPUs (Intel Xeon).", "Together these used 36 vCPU-minutes."]}}